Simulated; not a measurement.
{"formula": "K3PaGe2Se6", "space_group": "C2/m", "property": "refractive index and optical absorption", "method": {"name": "r²SCAN+rVV10 by independent particles, moved to HSE06's gap, without excitons, local fields, phonons or spin–orbit coupling", "program": "dft", "known_error": "In our tests on 54 crystals with direct gaps over 1.2 eV, it missed the refractive index measured below the gap by 3% on average, while Abbe numbers were about a quarter too high, and absorption near the edge was often only half the measured."}, "notes": ["If p, d or f levels of Pa form a band edge, spin–orbit coupling mixes them, which can brighten a weak or forbidden transition, though not one that parity forbids, and can shrink the spread between polarisations. r²SCAN+rVV10 misplaces the f levels of Pa, so the transitions from or to them are unreliable.", "The onsets share the error of HSE06's gap. In our three tests on gaps that end in an empty f level, HSE06 without spin–orbit coupling lay 0 to 1.1 eV above the measured optical gap.", "Coordinates of k are in the reciprocal axes of the conventional cell.", "The remaining notes are on the crystal's structure and ground state.", "Few compounds of Pa have been made, so a missing competing phase is likelier than usual.", "The gap in r²SCAN+rVV10 is typically 20 to 30% too narrow, by our tests.", "With spin–orbit coupling a gap in r²SCAN+rVV10 is usually too narrow, so it needn't be nearer the real one than the gap without."], "caution": "Some of these results are doubtful; see the notes after them.", "values": {"refractive_index_at_long_wavelengths": 2.63, "electronic_permittivity": 6.94, "refractive_index_at_589_nm": 2.9, "refractive_index_at_589_nm_by_polarisation": {"perpendicular to the ab plane": 2.51, "along b": 3.07, "along a": 3.07}, "birefringence_at_long_wavelengths": 0.376, "birefringence_at_589_nm": 0.558, "abbe_number": null, "onset_of_direct_absorption_at_1_per_μm_eV": 2.59, "onset_above_band_gap_eV": 0.47, "onset_of_direct_absorption_at_10_per_μm_eV": 2.96, "direct_absorption_at_589_nm_per_μm": 0, "efficiency_of_an_ideal_solar_cell_0.5_μm_thick_by_direct_absorption_percent": 9.4}, "structure": {"cell": {"a": 7.215, "b": 12.488, "c": 7.801, "beta": 107.88}, "sites": [["K", "2a", 0, 0, 0], ["K", "4g", 0, 0.3285, 0], ["Pa", "2d", 0, 0.5, 0.5], ["Ge", "4h", 0, 0.1657, 0.5], ["Se", "4i", 0.2412, 0, 0.7018], ["Se", "8j", 0.2298, 0.3369, 0.7003]], "relaxed_in": "r²SCAN+rVV10", "starting_structure": "a calculated one from the Alexandria database"}, "ground_state": {"method": "r²SCAN+rVV10", "program": "dft", "energy_above_hull_meV_per_atom": 31, "magnetic_order": "none"}, "notes_on_the_results": {"notes": ["Every transition is moved up by 0.87 eV, which makes the least direct gap 2.25 eV, as in HSE06. The band gap in HSE06 is 2.12 eV, and without phonons nothing is absorbed between the two.", "The transition across r²SCAN+rVV10's least direct gap, at the zone-boundary point k = (0, 0, 0.5), is forbidden or nearly so: its Kane energy 2|p|²/m is under 0.01 eV. The first transition at that point whose mean Kane energy is 1 eV or more lies 1.44 eV higher.", "Direct absorption that is under 1 per μm, but can still matter in a thick piece, begins at the least direct gap of 2.25 eV.", "Some polarisation reaches 1 per μm at 2.57 eV, and at 2.83 eV all of them do, a spread of 0.26 eV. The first polarisation lies along a and the last perpendicular to the ab plane, 89° apart.", "Up to 9 eV, the mean ε₂, smoothed by 0.1 eV, has peaks of 12 at 4.0 eV, 14 at 5.4 eV and 4.4 at 7.9 eV.", "The mean index rises by 0.3153 from 656 to 486 nm, for an Abbe number of 6.0, which doesn't count, since the crystal absorbs at or near those wavelengths.", "Sunlight (AM1.5G) offers 12.2 mA/cm² above the band gap of 2.12 eV, of which a film 500 nm thick on a mirror, with no reflection at its front, absorbs 5.7 by direct transitions. With only the radiative loss of a perfect absorber with that gap, a film's efficiency would be 9.4%.", "Spin–orbit coupling, which is left out, narrows the least direct gap by 0.13 eV, and may move the onsets by as much."]}, "run_times": {"this_property": ["HSE06 single point with band energies (12 atoms, 45 k-points, bands at 7 k-points): 2.8 min on 16 vCPUs (AMD EPYC).", "r²SCAN+rVV10 single point with independent-particle optics (12 atoms, 60 k-points, 30-point k-mesh for the optics, 154 bands, k·p interpolation between the k-points): 38 s on 4 vCPUs (AMD EPYC).", "r²SCAN+rVV10 single point with independent-particle optics (12 atoms, 60 k-points, 1 k-point for the optics, 31 empty bands): 24 s on 4 vCPUs (AMD EPYC).", "Together these used 49 vCPU-minutes."]}}